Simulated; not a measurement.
{"material": "amorphous SiO₂/largely crystalline HfO₂ with an oxide layer of Nb", "family": "dipole layers between amorphous silica and largely crystalline hafnia", "design": {"dopant": "Nb", "codopant": null, "share": 50}, "added_cations_1e14_per_cm2": {"Nb": 7.26}, "method": "Learned potentials made this structure. NEP89 quenched the two films, and PET-MAD relaxed them, and then, with every mass set to 25 u, melted the middle of the stack at 5000 K, held it at 3200 K for 4.5 ps, cooled it to 1400 K in 9 ps and then to 100 K, and relaxed it. r²SCAN at 500 eV (PAW, Γ point, dipole correction) then relaxed it for up to 12 steps, towards 0.12 eV/Å. Atoms tagged 0 stayed where the potentials put them, and those tagged 2 moved as one body. The undoped stacks' and crystalline oxides' values were calculated beforehand in the DFT code, with the same PAW files. A threshold shift is the vacuum step of a blank, which is the same stack with a layer of HfO₂, less this stack's.", "check_against_measurements": "This method missed its check: for six elements, differences between mean shifts were 0.32 V off, where 0.25 was allowed and predicting no change gives 0.44. That supports a large change's direction, and not its size. The other quantities are unchecked. No measured shift was compared for Nb.", "limits": "There is no silicon channel, gate metal or fixed charge, and the layer was put at the interface by hand. The potentials have no explicit long-range electrostatics. PET-MAD's energies favour large dipoles more than r²SCAN's do, so it probably exaggerates differences between layers. The slab's free faces can set its gap. The melt's height is fixed by an assumed volume for each oxide, which the added thickness mostly repeats.", "note": "This is one small glass. Its step scatters from glass to glass by 0.6 to 1.2 V, depending on the layer, so only the mean of many is a prediction. A state's shares are as the DFT code divides it among the atoms, and another division would give other shares.", "zero_of_the_shifts": "The blank only adds HfO₂ to HfO₂, which should shift nothing, yet its vacuum step lies 0.26 ± 0.05 V from that of the stack with no layer, for an unknown cause. So the zero of these shifts is unsure by about that much, and those from the blank were mostly more negative than the measured ones. This layer's mean shift is negative from the blank and positive from the stack with no layer, so the calculation doesn't show which way it moves a threshold.", "threshold_shift_of_all_cells_V": {"mean": -0.194, "standard_error": 0.054, "cells": 128, "mean_from_the_stack_with_no_layer": 0.071}, "r2SCAN": {"vacuum_step_hafnia_less_silica_eV": -1.057, "slab_gap_eV": 3.334, "highest_filled_state_shares": {"Si": 0.0, "O": 0.94, "Hf": 0.06, "Nb": 0.0}, "lowest_empty_state_shares": {"Si": 0.0, "O": 0.31, "Hf": 0.02, "Nb": 0.67}, "threshold_shift_V": -0.21, "largest_force_left_eV_per_angstrom": 0.114, "dopants": {"Nb": {"effective_coordination_number": 4.65, "oxygen_bond_angstrom": 1.917, "share_of_its_oxygens_on_Si": 0.16, "share_of_its_oxygens_on_Hf": 0.58}}, "Si_O_Si_bridges": 45, "oxygens_on_one_Si": 6, "O_O_bonds": 0}, "structure_from_the_learned_potentials": {"cell_angstrom": [10.5, 10.5, 30.0], "elements": "Si O Si O O O O O O Si O O Si O O O Si O O O Si O O O Si O O O O O Si O Si Si Si Si Si Si O O O O O Si Si O O O Si O O Si O Si Si O O Si O Si O O O O Si O O O O O Si O O O O Hf O O O O Hf O O Hf O Hf Hf O O O O O Hf O Hf O Hf O Hf Hf Hf O Hf O Hf O Hf O Hf O O Hf O O Hf O Hf O O O O O O Hf Hf Hf Hf O O O O Hf O O O O O O O O O Hf O O Nb O O O O Nb O O O Nb Nb O O Nb O O O O Nb O Nb O O Nb O O O O", "tags": "1101011001111011100000001111101011110001110010010010100110011011100100011222211212221212111121121112121222112221121122111211122112222222111122121111111111111111111111111111", "positions_angstrom": [[9.536, 4.959, 11.672], [9.418, 10.481, 11.806], [9.562, 9.841, 6.522], [0.079, 8.216, 12.15], [8.583, 8.67, 5.914], [10.467, 3.632, 11.884], [1.76, 1.618, 12.031], [3.155, 3.699, 8.077], [9.185, 4.072, 5.818], [3.692, 5.294, 11.416], [2.509, 0.102, 10.045], [9.772, 9.572, 14.35], [7.734, 8.273, 9.697], [2.905, 9.26, 7.81], [3.925, 8.426, 10.141], [6.171, 3.063, 10.254], [2.633, 9.104, 9.396], [1.441, 1.63, 7.513], [7.373, 2.01, 5.997], [2.531, 6.176, 7.527], [7.741, 3.559, 6.448], [5.068, 5.57, 7.807], [2.299, 7.861, 5.587], [6.284, 1.317, 8.268], [2.775, 0.419, 11.626], [1.347, 2.932, 9.806], [9.323, 8.071, 9.794], [10.489, 5.995, 10.842], [7.385, 9.771, 10.18], [8.574, 0.166, 7.539], [6.708, 7.711, 12.291], [7.752, 3.458, 8.104], [3.867, 8.318, 11.76], [7.14, 2.394, 9.164], [6.646, 4.126, 11.382], [8.056, 0.448, 11.074], [7.122, 0.737, 7.012], [2.515, 6.272, 5.91], [0.587, 4.054, 7.533], [4.212, 3.217, 17.039], [7.014, 0.785, 12.269], [3.382, 5.663, 9.885], [2.121, 0.061, 5.609], [1.067, 1.28, 5.944], [9.488, 9.199, 12.827], [4.037, 5.784, 5.433], [10.129, 0.573, 5.61], [1.389, 8.134, 9.814], [3.575, 5.255, 8.362], [0.416, 9.106, 7.034], [8.108, 4.708, 10.875], [7.108, 8.424, 6.613], [9.073, 5.494, 13.143], [5.492, 5.781, 6.247], [1.964, 9.177, 6.484], [6.939, 7.286, 10.735], [5.381, 8.725, 12.305], [1.657, 3.068, 8.249], [7.347, 8.009, 8.173], [1.421, 3.093, 11.405], [3.597, 6.759, 12.244], [6.373, 9.893, 6.454], [5.141, 4.863, 18.981], [2.494, 2.4, 14.938], [0.107, 7.608, 10.645], [0.985, 2.749, 5.235], [1.237, 5.369, 5.362], [8.305, 1.686, 10.063], [6.233, 7.219, 5.981], [6.572, 4.59, 5.92], [0.334, 4.105, 5.932], [8.009, 8.49, 12.793], [6.671, 6.898, 18.624], [2.327, 8.412, 22.945], [0.564, 3.478, 24.76], [4.076, 7.298, 23.231], [5.822, 5.892, 22.746], [9.254, 8.345, 17.13], [7.159, 3.847, 17.507], [7.58, 0.671, 24.696], [6.033, 6.024, 20.507], [4.072, 3.482, 24.758], [0.57, 0.669, 24.702], [4.07, 2.047, 23.233], [5.74, 2.002, 19.14], [0.576, 7.295, 23.238], [9.282, 5.628, 20.699], [7.568, 3.481, 24.756], [7.559, 4.717, 20.554], [5.866, 7.358, 15.804], [0.673, 7.214, 21.108], [0.767, 6.558, 16.138], [9.318, 4.631, 24.333], [6.0, 4.776, 15.238], [7.975, 8.472, 18.994], [2.314, 0.635, 22.748], [9.123, 0.857, 20.519], [9.542, 6.863, 19.007], [5.853, 0.669, 20.641], [2.318, 4.63, 24.333], [2.267, 1.231, 20.651], [5.82, 3.163, 22.938], [6.024, 5.572, 17.196], [4.068, 5.922, 24.699], [0.566, 2.045, 23.231], [4.082, 8.73, 24.76], [0.813, 8.352, 19.437], [1.995, 6.602, 18.832], [5.821, 4.632, 24.327], [7.576, 8.731, 24.758], [5.826, 8.415, 22.936], [3.409, 9.997, 18.353], [0.433, 1.742, 21.093], [9.319, 5.891, 22.752], [2.218, 5.59, 20.606], [1.995, 9.847, 20.089], [9.329, 9.883, 24.329], [9.33, 8.413, 22.944], [4.218, 8.351, 17.406], [6.936, 10.166, 14.902], [7.451, 10.023, 20.153], [0.581, 8.728, 24.765], [9.102, 2.144, 18.999], [2.606, 7.155, 16.889], [8.646, 9.957, 15.946], [7.571, 2.047, 23.227], [5.829, 9.88, 24.328], [7.642, 7.307, 20.991], [4.125, 1.811, 21.174], [5.823, 0.638, 22.746], [7.567, 5.923, 24.705], [7.576, 7.298, 23.232], [4.073, 0.671, 24.701], [2.317, 3.159, 22.948], [9.324, 0.638, 22.741], [2.312, 5.887, 22.75], [9.75, 9.572, 19.567], [1.742, 8.905, 17.662], [2.936, 3.806, 20.05], [4.089, 6.61, 21.036], [0.57, 5.92, 24.71], [2.327, 9.88, 24.333], [7.54, 1.83, 21.199], [9.318, 3.165, 22.939], [4.636, 6.386, 14.553], [2.757, 9.391, 12.292], [2.61, 4.149, 11.794], [8.189, 6.022, 15.961], [4.639, 0.292, 16.978], [4.278, 3.06, 18.883], [4.271, 0.89, 12.069], [9.025, 1.237, 16.545], [3.217, 7.472, 14.903], [7.76, 4.689, 14.335], [5.496, 9.346, 16.192], [2.908, 1.499, 18.746], [6.292, 6.533, 13.312], [8.759, 2.978, 17.371], [9.882, 4.516, 17.558], [5.316, 2.035, 14.391], [4.669, 9.817, 19.834], [5.253, 4.941, 11.518], [3.979, 3.213, 15.137], [7.07, 9.466, 17.381], [5.55, 0.468, 13.445], [3.747, 4.773, 14.037], [8.646, 3.458, 15.254], [9.684, 6.386, 16.999], [4.551, 9.797, 14.539], [7.02, 3.664, 12.893], [0.434, 4.634, 20.665], [4.055, 5.738, 16.535]]}, "structure_after_r2SCAN": {"cell_angstrom": [10.5, 10.5, 30.0], "elements": "Si O Si O O O O O O Si O O Si O O O Si O O O Si O O O Si O O O O O Si O Si Si Si Si Si Si O O O O O Si Si O O O Si O O Si O Si Si O O Si O Si O O O O Si O O O O O Si O O O O Hf O O O O Hf O O Hf O Hf Hf O O O O O Hf O Hf O Hf O Hf Hf Hf O Hf O Hf O Hf O Hf O O Hf O O Hf O Hf O O O O O O Hf Hf Hf Hf O O O O Hf O O O O O O O O O Hf O O Nb O O O O Nb O O O Nb Nb O O Nb O O O O Nb O Nb O O Nb O O O O", "tags": "1101011001111011100000001111101011110001110010010010100110011011100100011222211212221212111121121112121222112221121122111211122112222222111122121111111111111111111111111111", "positions_angstrom": [[9.597, 5.031, 11.67], [9.462, 10.535, 11.773], [9.562, 9.841, 6.522], [0.084, 8.272, 12.165], [8.583, 8.67, 5.914], [10.536, 3.715, 11.908], [1.805, 1.666, 12.036], [3.155, 3.699, 8.077], [9.185, 4.072, 5.818], [3.742, 5.344, 11.418], [2.604, 0.165, 10.046], [9.816, 9.737, 14.345], [7.764, 8.3, 9.693], [2.905, 9.26, 7.81], [3.971, 8.465, 10.139], [6.23, 3.1, 10.293], [2.68, 9.159, 9.409], [1.441, 1.63, 7.513], [7.373, 2.01, 5.997], [2.531, 6.176, 7.527], [7.741, 3.559, 6.448], [5.068, 5.57, 7.807], [2.299, 7.861, 5.587], [6.284, 1.317, 8.268], [2.845, 0.484, 11.636], [1.378, 2.98, 9.82], [9.358, 8.124, 9.774], [10.539, 6.062, 10.824], [7.405, 9.797, 10.174], [8.574, 0.166, 7.539], [6.761, 7.785, 12.321], [7.752, 3.458, 8.104], [3.913, 8.364, 11.76], [7.143, 2.402, 9.168], [6.71, 4.188, 11.405], [8.095, 0.481, 11.046], [7.122, 0.737, 7.012], [2.515, 6.272, 5.91], [0.587, 4.054, 7.533], [4.246, 3.571, 17.125], [7.064, 0.884, 12.227], [3.408, 5.672, 9.883], [2.121, 0.061, 5.609], [1.067, 1.28, 5.944], [9.525, 9.294, 12.841], [4.037, 5.784, 5.433], [10.129, 0.573, 5.61], [1.422, 8.222, 9.848], [3.575, 5.255, 8.362], [0.416, 9.106, 7.034], [8.176, 4.74, 10.873], [7.108, 8.424, 6.613], [9.127, 5.632, 13.109], [5.492, 5.781, 6.247], [1.964, 9.177, 6.484], [7.015, 7.322, 10.776], [5.413, 8.747, 12.323], [1.657, 3.068, 8.249], [7.347, 8.009, 8.173], [1.478, 3.148, 11.422], [3.616, 6.808, 12.224], [6.373, 9.893, 6.454], [5.31, 5.195, 19.057], [2.589, 2.486, 15.048], [0.132, 7.677, 10.653], [0.985, 2.749, 5.235], [1.237, 5.369, 5.362], [8.343, 1.699, 10.014], [6.233, 7.219, 5.981], [6.572, 4.59, 5.92], [0.334, 4.105, 5.932], [8.032, 8.608, 12.835], [6.81, 7.243, 18.656], [2.447, 8.859, 23.0], [0.684, 3.925, 24.815], [4.196, 7.745, 23.286], [5.941, 6.339, 22.801], [9.369, 8.671, 17.166], [7.313, 4.154, 17.571], [7.7, 1.118, 24.752], [6.162, 6.41, 20.553], [4.192, 3.929, 24.813], [0.69, 1.116, 24.758], [4.19, 2.494, 23.288], [5.847, 2.378, 19.168], [0.696, 7.742, 23.293], [9.428, 6.044, 20.769], [7.688, 3.928, 24.811], [7.697, 5.138, 20.675], [5.967, 7.646, 15.813], [0.778, 7.639, 21.147], [0.885, 6.882, 16.187], [9.438, 5.078, 24.388], [6.09, 5.021, 15.349], [8.084, 8.839, 19.056], [2.434, 1.082, 22.803], [9.239, 1.231, 20.575], [9.655, 7.205, 19.036], [5.973, 1.089, 20.69], [2.438, 5.077, 24.388], [2.382, 1.517, 20.719], [5.94, 3.61, 22.993], [6.154, 5.872, 17.283], [4.188, 6.369, 24.754], [0.686, 2.492, 23.286], [4.202, 9.177, 24.815], [0.896, 8.713, 19.42], [2.107, 6.981, 18.87], [5.941, 5.079, 24.382], [7.695, 9.178, 24.813], [5.946, 8.862, 22.991], [3.519, 10.371, 18.365], [0.572, 2.101, 21.133], [9.439, 6.338, 22.807], [2.341, 6.025, 20.673], [2.094, 10.164, 20.114], [9.449, 10.33, 24.384], [9.449, 8.86, 22.999], [4.348, 8.688, 17.483], [7.037, 10.465, 14.924], [7.538, 10.43, 20.164], [0.7, 9.175, 24.82], [9.249, 2.475, 19.032], [2.721, 7.505, 16.935], [8.753, 10.254, 15.959], [7.691, 2.494, 23.282], [5.949, 10.327, 24.383], [7.749, 7.742, 21.022], [4.225, 2.258, 21.198], [5.943, 1.085, 22.801], [7.687, 6.37, 24.76], [7.696, 7.745, 23.287], [4.192, 1.118, 24.756], [2.437, 3.606, 23.003], [9.444, 1.085, 22.796], [2.432, 6.334, 22.805], [9.842, 9.938, 19.615], [1.863, 9.276, 17.666], [3.055, 4.265, 20.094], [4.215, 7.016, 21.082], [0.69, 6.367, 24.765], [2.447, 10.328, 24.388], [7.668, 2.23, 21.246], [9.438, 3.612, 22.994], [4.72, 6.574, 14.651], [2.82, 9.454, 12.289], [2.692, 4.18, 11.836], [8.336, 6.323, 15.923], [4.714, 0.611, 16.922], [4.347, 3.416, 18.982], [4.323, 0.978, 12.106], [9.168, 1.518, 16.579], [3.32, 7.704, 14.926], [7.81, 4.915, 14.352], [5.609, 9.619, 16.223], [2.996, 1.859, 18.811], [6.38, 6.61, 13.364], [8.906, 3.288, 17.397], [10.012, 4.835, 17.569], [5.404, 2.252, 14.397], [4.727, 10.27, 19.895], [5.308, 5.005, 11.528], [4.05, 3.343, 15.238], [7.175, 9.789, 17.4], [5.645, 0.676, 13.474], [3.78, 4.951, 14.231], [8.731, 3.726, 15.287], [9.788, 6.701, 17.014], [4.681, 9.96, 14.533], [7.081, 3.812, 12.942], [0.566, 5.045, 20.776], [4.181, 6.099, 16.668]]}, "run_times": ["melt and quench of 2 cells with the learned potential PET-MAD, 64 runs (172 atoms): 2,460 to 5,323 s each on 4 vCPUs (AMD EPYC, Intel Xeon).", "r²SCAN relaxation, 128 runs (172 atoms): 103 to 619 s each on 16 vCPUs (AMD EPYC, Intel Xeon).", "HSE06 single point, 4 runs (172 atoms): 422 to 573 s each on 16 vCPUs (AMD EPYC)."]}